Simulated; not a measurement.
{"formula": "Sc6RuGa2", "space_group": "P-62m", "property": "Mössbauer parameters", "of": {"nucleus": "99Ru"}, "method": {"name": "r²SCAN", "program": "dft", "known_error": "In our tests its isomer shifts missed 11 measured ones by 0.06 mm/s on average, of a range of 1.9."}, "notes": ["The parameters are for atoms at rest. Velocities are for the γ ray of 89.4 keV. The coupling is eQVzz, for the excited level's tabulated quadrupole moment Q of +231 mb (Stone, IAEA, INDC(NDS)-0833, 2021).", "The hyperfine field rests on the calculated magnetic order, leaves out its orbital and dipolar parts, which can be as large, and isn't given as a value. In our tests on two oxides, with parallel spins, it was 0.9 and 2.9 times the measured one.", "The isomer shift is against Ru metal, from the density at the nucleus by a straight line that is fitted to the measured shifts of 11 sites. Four of those are complex ions, which we calculated in salts of our own choice. We haven't compared this nucleus's calculated couplings with measured ones.", "The gradients are those of the magnetic state, whose order, uneven filling of the orbitals or slight distortion can give a site a gradient or an asymmetry that the structure's symmetry forbids."], "caution": "The crystal's structure or ground state is in some doubt; see the notes after the results.", "values": {"sites": {"Ru": {"isomer_shift_mm_per_s": 0.32, "quadrupole_coupling_mm_per_s": 0.72, "Vzz_1e21_V_per_m2": 9.24, "asymmetry": 0, "Vzz_axis": "along c", "contact_hyperfine_field_T": null}}}, "structure": {"cell": {"a": 7.621, "c": 3.712}, "sites": [["Sc", "3f", 0.4006, 0, 0], ["Sc", "3g", 0.7498, 0, 0.5], ["Ru", "1a", 0, 0, 0], ["Ga", "2d", "1/3", "2/3", 0.5]], "relaxed_in": "r²SCAN", "starting_structure": "a calculated one from the Alexandria database"}, "ground_state": {"method": "r²SCAN", "program": "dft", "energy_above_hull_meV_per_atom": 35, "magnetic_order": "ferromagnetic", "kind_of_order_is_decided_in_this_method": false}, "notes_on_the_results": {"notes": ["At Ru the calculation gives a contact hyperfine field of +0.8 T, counted as positive along the crystal's net spin moment.", "By Löwdin's projections, Ru's d orbitals hold 7.62 electrons, and dxy + dx²−y² − (dxz + dyz)/2 − dz² is −0.07, with z along the axis of Vzz. These counts move charge from anions to cations, so they compare only between sites with like neighbours, and to about 0.03 electron. A positive imbalance makes Vzz more positive, but uneven p orbitals, which aren't counted, often outweigh it.", "The remaining notes are on the crystal's structure and ground state.", "The magnetic order is undecided, since the lowest states are too close to rank with confidence. DFT often gives a metal weak moments that the real one lacks, so this one's may not be real."]}, "run_times": {"this_property": ["r²SCAN single point with electric field gradients, 2 runs (9 atoms, spin-polarised): 62 s (1,377 k-points) and 1.7 min (2,662 k-points) on 16 vCPUs (AMD EPYC).", "r²SCAN single point (9 atoms, 637 k-points, spin-polarised): 1.8 min on 4 vCPUs (AMD EPYC).", "Together these used 51 vCPU-minutes."]}}